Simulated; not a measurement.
{"formula": "CsNaNpCl6", "space_group": "P-31c", "property": "relaxed structure and formation energy", "method": {"name": "r²SCAN+rVV10", "program": "dft", "known_error": "On compounds of Pa to Cm in our tests, with or without rVV10, it missed over 50 measured formation enthalpies by 0.07 to 0.08 eV per atom and 147 volumes by 2.2% on average."}, "notes": ["A learned potential took the relaxation's first steps, and DFT finished it. No distortion of lower symmetry was looked for, except any that an order of spins or orbitals brings, so the crystal may be unstable against one.", "The values with spin–orbit coupling rest on a further run, with no atom moved and the spins started along c. All the others leave it out. With Pa to Cm we haven't tested the coupling's effect on the formation energy against measurement, and it can differ much between functionals and between programs.", "The hull is built from a list of measured and predicted phases of these elements, in the same method. Most of those were relaxed by a learned potential and then loosely by DFT, which in a few left the potential's cell as it was.", "In our tests the cohesive energies of Th to Cm missed by up to 1 eV per atom.", "The formation energy is relative to bcc Cs, bcc Na, α-Np and Cl₂ molecules.", "Our list of phases has no other structure of this formula, so none was compared.", "A partly filled 5f shell has several states in r²SCAN, and a calculation can end in one that is up to 0.1 eV per atom above the lowest, with another gap and another ranking of the magnetic orders.", "The moments on neptunium are the spins alone, without the orbital moment, which opposes the spin and is usually as large or larger. The real moments on neptunium, and their order, may be quite different, or they may vanish.", "Neptunium has no stable isotope, so this crystal is radioactive.", "With spin–orbit coupling a gap in r²SCAN+rVV10 is usually too narrow, so it needn't be nearer the real one than the gap without.", "r²SCAN+rVV10 can choose the wrong magnetic order, or give one to a crystal that really has none."], "caution": "Some of these results are doubtful; see the notes after them.", "values": {"formation_energy_eV_per_atom": -2.253, "energy_above_hull_meV_per_atom": 41, "cohesive_energy_eV_per_atom": 3.89, "band_gap_eV": 1.9, "gap_is_direct": true, "least_direct_gap_eV": 1.9, "density_g_per_cm3": 3.13, "volume_Å3_per_atom": 35.65, "magnetic_order": "ferromagnetic", "kind_of_order_is_decided_in_this_method": false, "net_moment_μB_per_formula_unit": 3.0, "formation_energy_with_spin_orbit_eV_per_atom": -2.251, "band_gap_with_spin_orbit_eV": 1.65, "dimensions_of_bonding": 3, "is_polar": false, "nearest_neighbours_Å": {"Np–Cl": 2.61, "Na–Cl": 2.77, "Cs–Cl": 3.43}, "neighbours": {"Cs": "6 Cl at 3.43 Å [CsCl₆ octahedron, angles 82 to 98°]", "Na": "6 Cl at 2.77 Å [NaCl₆ octahedron, angles 79 to 96°]", "Np": "6 Cl at 2.61 Å [NpCl₆ octahedron, angles 85 to 95°]", "Cl": "1 Np at 2.61 Å, 1 Na at 2.77 Å and 1 Cs at 3.43 Å"}, "lowest_mixture_of_other_formulas": [{"formula": "Cs2NpCl6", "space_group": "P-3m1", "share_of_atoms": 0.5, "formation_energy_eV_per_atom": -2.399, "structure_is_by_analogy": true}, {"formula": "Na2NpCl6", "space_group": "P4_2/mnm", "share_of_atoms": 0.5, "formation_energy_eV_per_atom": -2.19, "structure_is_from": "Alexandria"}], "energy_above_that_mixture_meV_per_atom": 41}, "structure": {"cell": {"a": 7.018, "c": 15.045}, "sites": [["Cs", "2b", 0, 0, 0], ["Na", "2c", "1/3", "2/3", 0.25], ["Np", "2d", "2/3", "1/3", 0.25], ["Cl", "12i", 0.0169, 0.3774, 0.6495]], "relaxed_in": "r²SCAN+rVV10", "before_relaxation": {"source": "a calculated one from the Alexandria database", "space_group": "P-31c", "cell": {"a": 7.242, "c": 15.136}, "sites": [["Cs", "2b", 0, 0, 0], ["Na", "2c", "1/3", "2/3", 0.25], ["Np", "2d", "2/3", "1/3", 0.25], ["Cl", "12i", 0.0246, 0.3855, 0.65]]}}, "notes_on_the_results": {"notes": ["Through its 6 Cl, Na shares edges with 3 Np. Through its 6 Cl, Np shares edges with 3 Na. That count leaves out Cs.", "The magnetic order is undecided, since the lowest states are too close to rank with confidence. The spins lie 7.0 Å or more apart and hardly couple, so they would be paramagnetic at all but the lowest temperatures.", "The band gap is direct, at Γ. Both edges of the gap belong to the majority spin. r²SCAN puts the filled 5f levels of neptunium too high and the empty ones too low, so the real gap may be much wider than r²SCAN's, as it was by 1.5 to 2 eV in our tests of three dioxides."]}, "run_times": {"relaxation_and_ground_state": ["The learned potential PET-OMat, first guess at the structure, which DFT may not use (18 atoms): 9 s on 4 vCPUs (AMD EPYC).", "r²SCAN+rVV10 single point, 6 runs (spin-polarised): from 22 s (18 atoms, 32 k-points, light settings) to 90 s (36 atoms, 16 k-points, light settings) on 16 vCPUs (Intel Xeon), summing to 3.7 min.", "r²SCAN+rVV10 single point, 4 runs (18 atoms, light settings): from 27 s (12 k-points) to 52 s (18 k-points, spin-polarised) on 4 vCPUs (Intel Xeon), summing to 2.9 min.", "r²SCAN+rVV10 relaxation, 3 runs (18 atoms, spin-polarised): from 52 s (75 k-points, 2 steps) to 2.3 min (32 k-points, 6 steps) on 16 vCPUs, summing to 5.4 min.", "r²SCAN+rVV10 single point with band energies, 3 runs (18 atoms, spin-polarised): from 40 s (75 k-points, bands at 10 k-points) to 50 s (75 k-points, bands at 30 k-points) on 16 vCPUs (Intel Xeon), summing to 2.2 min.", "r²SCAN+rVV10+SOC single point with band energies, 2 runs (18 atoms, 12 k-points): 2.3 min (bands at 12 k-points) and 9.0 min (with a search for the band edges over many further k-points) on 16 vCPUs (Intel Xeon).", "Together these used 6.2 vCPU-hours."]}}